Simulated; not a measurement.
{"formula": "CdTe", "space_group": "F-43m", "property": "the electronic and static permittivities, Born charges and optical vibrations at Γ", "method": {"name": "the dielectric response, starting from the crystal as relaxed in PBE+D3", "program": "our DFT code", "run_in": "PBE+D3", "as_run": ["Our DFT code calculated the response to a field and the vibrations at Γ by perturbation theory in PBE+D3, for the relaxed crystal. The k-mesh may be coarse for the vibrations. It wasn't refined further, since a small error in their forces would change the static permittivity by under 4%."], "by_quantity": ["birefringence: PBE+D3, of the electrons alone, at long wavelengths; in size", "refractive index: PBE+D3, of the electrons alone, at long wavelengths"], "in_general": "Perturbation theory gives the electronic permittivity and, except in most magnets, the Born charges. Where it can't take the ground state's functional, another stands in. Harmonic vibrations give the ions' part. Against measurements, r²SCAN's electronic permittivity was typically 5% off (HSE06's 2%), at worst 31% high or 66% low, and the top frequency 3%. Across 120 crystals, r²SCAN's static permittivity was typically 4% off below 20, and 21% above. Our DFT code gives the electrons' response and force constants. A repeat uses VASP. Our own scripts take slopes where runs give only forces or Berry phases, impose symmetry and sum rules, find the modes, and apply Gonze and Lee's formulas.", "caveats": ["In our tests r²SCAN's ε∞ was 7% above measurement in GaAs, but 29% in Cu₂O, whose band edge has d states."]}, "caution": "Some of these results are doubtful; see the notes after them.", "values": {"electronic_permittivity": 8.75, "static_permittivity": 11.7, "refractive_index": 2.958, "birefringence": 0, "lowest_optical_vibration_at_Γ_in_cm⁻¹": 141, "highest_vibration_at_Γ_without_the_longitudinal_shift_in_cm⁻¹": 141, "highest_vibration_at_Γ_with_the_longitudinal_shift_in_cm⁻¹": 163}, "structure": {"cell": {"a": 6.517}, "sites": [["Cd", "4a", 0, 0, 0], ["Te", "4c", 0.25, 0.25, 0.25]], "relaxed_in": "PBE+D3", "starting_structure": "a measured one from the Crystallography Open Database"}, "notes_on_the_results": {"notes": ["Our DFT code calculated the response to a field and the vibrations at Γ by perturbation theory in PBE+D3, for the relaxed crystal. The k-mesh may be coarse for the vibrations. It wasn't refined further, since a small error in their forces would change the static permittivity by under 4%.", "Electronic permittivity ε∞, with the ions held: 8.75. Well below the gap and above the vibrations, the mean gives a refractive index of 2.958. In PBE+D3, whose gaps are usually too narrow, the least direct gap is only 0.72 eV, so the index and the figures that follow from it may be too large. In our tests r²SCAN's ε∞ was 7% above measurement in GaAs, but 29% in Cu₂O, whose band edge has d states.", "Born charges in e, as means over directions: Cd +2.21, Te −2.21.", "Static permittivity, with the ions free and the cell held: 11.7. The ions' part comes from the vibration at 141 cm⁻¹, whose kinetic energy is 53% Cd and 47% Te.", "Optical vibrations at Γ, without the longitudinal shift, in cm⁻¹: 141* (×3). Those marked * are infrared-active. With the field that a long polar wave brings, the highest frequency in any direction is 163 cm⁻¹."], "on_the_method": {"caveats": ["In PBE+D3, whose gaps are usually too narrow, the least direct gap is only 0.72 eV, so the index and the figures that follow from it may be too large."]}}, "run_times": {"this_calculation": ["Our DFT code, PBE+D3 DFPT Γ-point phonons, permittivity and Born charges with their ground state (2 atoms, 8×8×8 k-mesh, 10×10×10 non-uniform k-mesh for the field's response in a reduced basis): 30 s on 4 vCPUs (AMD EPYC)."]}}